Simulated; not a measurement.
{"formula": "Nb4InAlC2", "space_group": "P-6m2", "property": "electric field gradients and quadrupole couplings", "method": {"name": "r²SCAN", "program": "dft", "known_error": "In our tests on 74 crystals, 83 quadrupole couplings of various elements lay typically 10% from the measured ones, and within 25% four times in five, though small ones can be far off."}, "notes": ["The gradients are for atoms at rest. Vzz is the tensor's principal value of largest size. A coupling is the size of eQVzz/h, for the isotope's tabulated quadrupole moment Q (Stone, IAEA, INDC(NDS)-0833, 2021). A site's number counts its element's sites in the structure's order.", "Spin–orbit coupling is left out, which can move the gradients at and beside In. In our tests it moved some heavy elements' by next to nothing, and Bi's in Bi₂Se₃ by over half.", "At Nb1, Nb2, In and C, a coarser mesh of k-points may change the gradient by up to a quarter, or by 0.04 × 10²¹ V/m² where it is small."], "structure": {"cell": {"a": 3.142, "c": 14.216}, "sites": [["Nb", "2g", 0, 0, 0.3428], ["Nb", "2h", "1/3", "2/3", 0.1713], ["In", "1a", 0, 0, 0], ["Al", "1d", "1/3", "2/3", 0.5], ["C", "2i", "2/3", "1/3", 0.2565]], "relaxed_in": "r²SCAN", "starting_structure": "a calculated one, made by putting other elements into a structure from the Materials Project or the Crystallography Open Database and relaxing it with the learned potential PET-OMat"}, "values": {"sites": {"Nb1": {"Vzz_1e21_V_per_m2": 3.87, "asymmetry": 0.0, "isotope": "93Nb", "quadrupole_coupling_size_MHz": 29.9, "highest_NQR_line_MHz": 4.99}, "Nb2": {"Vzz_1e21_V_per_m2": 4.72, "asymmetry": 0.0, "isotope": "93Nb", "quadrupole_coupling_size_MHz": 36.6, "highest_NQR_line_MHz": 6.09}, "In": {"Vzz_1e21_V_per_m2": -20.2, "asymmetry": 0.0, "isotope": "115In", "quadrupole_coupling_size_MHz": 376, "highest_NQR_line_MHz": 62.7}, "Al": {"Vzz_1e21_V_per_m2": -4.23, "asymmetry": 0.0, "Vzz_axis": "along c", "isotope": "27Al", "quadrupole_coupling_size_MHz": 15.0, "highest_NQR_line_MHz": 4.5}, "C": {"Vzz_1e21_V_per_m2": 0.11, "asymmetry": 0.0}}}, "ground_state": {"method": "r²SCAN", "program": "dft", "energy_above_hull_meV_per_atom": 6, "magnetic_order": "none"}, "notes_on_the_results": {"notes": ["By Löwdin's projections, Al's p orbital along the axis of Vzz holds 0.95 electrons, and the two across it 0.65 each on average. These counts move charge from anions to cations, so they compare only between sites with like neighbours, and to about 0.03 electron. In our tests such counts followed large changes of a gradient, but not always those of about 10%."]}, "run_times": {"this_property": ["r²SCAN single point with electric field gradients (8 atoms, 4,056 k-points): 13 s on 16 vCPUs (AMD EPYC).", "r²SCAN single point with electric field gradients (8 atoms, 2,000 k-points): 21 s on 4 vCPUs (AMD EPYC).", "r²SCAN single point (8 atoms, 1,024 k-points): 19 s on 4 vCPUs (AMD EPYC).", "Together these used 6.1 vCPU-minutes."]}}